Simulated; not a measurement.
{"formula": "Pd2P2O7", "space_group": "C2/c", "property": "surface energy and band edges", "of": {"face": "(2 0 -1)", "terminations": ["O, with O at 0.21 Å, half a plane of Pd at 0.71 Å, P at 0.98 Å and O at 1.72 Å beneath it as cut", "O, with O at 0.21 Å, half a plane of Pd at 0.71 Å, P at 0.98 Å and O at 1.72 Å beneath it as cut"]}, "method": {"name": "r²SCAN on a slab, with HSE06 for the band edges that are marked so", "program": "dft", "known_error": "In our tests on ten faces, ionisation energies were on average 0.4 eV off in HSE06 and 0.8 in r²SCAN, and up to 1.1 and 1.7 too low (MgO), and seven faces' affinities 0.3 and 0.4 eV off on average, and up to 0.9 and 1.2; the surface energy is untested."}, "notes": ["The band edges are the crystal's own, and leave out the face's states in the gap, which either side may hold.", "The cut isn't flat, but goes round some atoms.", "The cut breaks 11.7 Pd–O (2.00 to 2.06 Å) bonds per nm², for the two new faces together.", "The slab's two sides end in the same planes, but their atoms may lie differently, so its energy and stress are their means, and any pair of numbers has one for each.", "The slab is bare and stoichiometric. A learned potential (PET-OMat) chose its cut and starting positions, from which r²SCAN relaxed it, with its middle held. A reconstruction may have been missed.", "The remaining notes are on the crystal's structure and ground state.", "In our tests on compounds of Rh, Ir, Pd, Pt or Au with oxygen or a halogen, the gap in r²SCAN was typically 30 to 50% narrower than HSE06's, which may itself be too wide."], "caution": "Some of these results are doubtful; see the notes after them.", "values": {"mean_surface_energy_J_per_m2": 0.8, "ionisation_energy_eV": [7.09, 6.92], "electron_affinity_eV": [5.92, 5.75], "ionisation_energy_hse06_eV": [8.16, 7.99], "electron_affinity_hse06_eV": [5.29, 5.12], "empty_surface_states_below_conduction_bottom_eV": 0.66, "mean_tensile_surface_stress_averaged_over_directions_N_per_m": 0.7, "outer_atoms_move_out_from_slab_middle_A": [{"O": -0.18}, {"O": 0.03}]}, "structure": {"cell": {"a": 13.193, "b": 5.321, "c": 8.016, "beta": 97.72}, "sites": [["Pd", "4a", 0, 0, 0], ["Pd", "4c", 0.25, 0.25, 0], ["P", "8f", 0.1094, 0.3758, 0.2686], ["O", "4e", 0, 0.5136, 0.25], ["O", "8f", 0.1116, 0.2509, 0.0917], ["O", "8f", 0.1129, 0.1894, 0.4113], ["O", "8f", 0.1902, 0.424, 0.788]], "relaxed_in": "r²SCAN", "starting_structure": "a calculated one from the Materials Project", "slab": {"atoms": 66, "thickness_A": 16.3, "surface_cell": {"a": 5.32, "b": 10.03, "gamma": 74.6}}}, "ground_state": {"method": "r²SCAN", "program": "dft", "energy_above_hull_meV_per_atom": 0, "magnetic_order": "none"}, "notes_on_the_results": {"notes": ["Relaxing moves Pd atoms by up to 1.7 Å, so the values are of a face that has rearranged, and may no longer end as it was cut.", "The remaining notes are on the crystal's structure and ground state.", "Learned potentials relaxed some other structures of this formula and put them higher, and DFT didn't calculate them, so one may still be lower."]}, "run_times": {"this_property": ["The learned potential PET-OMat, first guess at the structure, which DFT may not use (22 atoms): 9 s on 4 vCPUs (AMD EPYC).", "The learned potential PET-OMat, screening and relaxations of candidate slabs, 4 runs: from 3.2 min (at most 128 atoms, 1 face) to 13 min (at most 128 atoms, 12 faces) on 16 vCPUs, summing to 25 min.", "r²SCAN relaxation in a fixed cell, 6 runs (cell with vacuum): from 30 s (44 atoms, 8 k-points, 7 steps) to 2.8 min (132 atoms, 12 k-points, 8 steps) on 16 vCPUs (AMD EPYC), summing to 7.8 min.", "r²SCAN single point, 12 runs: from 11 s (22 atoms, 144 k-points) to 76 s (132 atoms, 12 k-points, cell with vacuum) on 16 vCPUs (AMD EPYC), summing to 7.6 min.", "r²SCAN single point, 2 runs: 16 s (22 atoms, 40 k-points) and 64 s (44 atoms, 8 k-points, cell with vacuum) on 4 vCPUs (AMD EPYC).", "r²SCAN single point with band energies, 3 runs (cell with vacuum): from 90 s (66 atoms, 24 k-points, bands at 22 k-points) to 2.1 min (132 atoms, 12 k-points, bands at 17 k-points) on 16 vCPUs (AMD EPYC), summing to 5.2 min.", "r²SCAN single point with band energies, 2 runs (22 atoms, bands at 1 k-point): 10 s (30 k-points) and 18 s (75 k-points) on 4 vCPUs (AMD EPYC).", "HSE06 single point with band energies (22 atoms, 75 k-points, bands at 5 k-points): 47 s on 16 vCPUs (AMD EPYC).", "HSE06 single point, 2 runs (44 atoms, 8 k-points, cell with vacuum): 17 to 25 min each on 16 vCPUs (AMD EPYC).", "HSE06 single point (88 atoms, 6 k-points, cell with vacuum): 44 min on 32 vCPUs (AMD EPYC).", "Together these used 47 vCPU-hours.", "These runs were for 3 cuts of its faces together."]}}